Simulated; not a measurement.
{"formula": "Pb3Te2S", "space_group": "Immm", "property": "refractive index and optical absorption", "method": {"name": "r²SCAN with spin–orbit coupling, by independent particles, with the shift that would give HSE06's gap without the coupling, and without excitons, local fields or phonons", "program": "dft"}, "notes": ["Optical spectrum by independent particles, in the DFT code with r²SCAN and spin–orbit coupling, on the structure that r²SCAN+rVV10 relaxed, without excitons, local fields or phonons. Each transition is smeared by 0.1 eV, which limits how well an onset is placed.", "The remaining notes are on the crystal's structure and ground state.", "The ground state's two gaps alone don't show whether spin–orbit coupling has inverted the bands.", "Without spin–orbit coupling, the gap in r²SCAN+rVV10 of a compound of Pb, Bi or Po can be far wider than the real one, as it is in PbTe and Bi₂Te₃.", "With spin–orbit coupling a gap in r²SCAN+rVV10 is usually too narrow, unless the bands are inverted, so it needn't be nearer the real one than the gap without."], "caution": "Some of these results are doubtful; see the notes after them.", "structure": {"cell": {"a": 4.445, "b": 6.347, "c": 13.382}, "sites": [["Pb", "2a", 0, 0, 0], ["Pb", "4i", 0, 0, 0.3506], ["Te", "4j", 0.5, 0, 0.1731], ["S", "2d", 0.5, 0, 0.5]], "relaxed_in": "r²SCAN+rVV10", "starting_structure": "a calculated one from the Alexandria database"}, "values": {"refractive_index_at_589_nm": null, "onset_of_direct_absorption_at_1_per_μm_eV": null}, "ground_state": {"method": "r²SCAN+rVV10", "program": "dft", "energy_above_hull_meV_per_atom": 37, "magnetic_order": "none"}, "notes_on_the_results": {"notes": ["Since the unshifted direct gap with the coupling is so narrow, none of the figures in these notes is given as a value.", "Every transition is moved up by 0.13 eV, which without the coupling would make the least direct gap 0.89 eV, as in HSE06. The coupling narrows r²SCAN's least direct gap by 0.66 eV, to 0.11 eV, which the shift makes 0.23 eV. It narrows r²SCAN's band gap by 0.68 eV, and the same change turns the 0.87 eV in HSE06 into 0.20 eV.", "Averaged over polarisations, absorption reaches 1 per μm (10⁴ cm⁻¹) at 0.23 eV, which is 0.03 eV above the band gap of 0.20 eV, and 10 per μm at 0.98 eV. At 589 nm (2.10 eV) it is 76 per μm.", "All polarisations reach 1 per μm together, at 0.23 eV.", "Up to 7 eV, the mean ε₂, smoothed by 0.1 eV, has a peak of 37 at 2.2 eV.", "With the ions held, the mean permittivity is 36.48 in the static limit, for a long-wave index of 6.04 and a birefringence of 0.351. At 589 nm the mean refractive index is 5.27 (5.08 along a, 5.31 along b and 5.43 along c), with a birefringence of 0.355. That photon's energy lies above the direct gap, so the index there is the real part of a complex one, and can change fast with the wavelength. The mean index doesn't rise from 656 nm to 486, where it is 5.47 and 3.81, so it has no Abbe number.", "Sunlight (AM1.5G) offers 69.0 mA/cm² above the band gap of 0.20 eV, of which a film 500 nm thick on a mirror, with no reflection at its front, absorbs 68.6. With only the radiative loss of a perfect absorber with that gap, the film's efficiency would be 1.5%.", "Without the coupling, by the same functional and shift, absorption would reach 1 per μm at 1.16 eV, which is 0.29 eV above its band gap of 0.87 eV; the spread between polarisations would be 0.09 eV; at 589 nm the absorption would be 44 per μm and the index 6.36; the film's efficiency would be 22.9%.", "The shift exceeds the unshifted direct gap with the coupling, so the strength of the absorption near the edge is uncertain. With the coupling the unshifted direct gap is under 0.15 eV. In this sum one k-point at so narrow a gap stands for its whole cell of the mesh, or is missed, so the absorption near the edge and the permittivity can be out several times over."], "on_the_method": {"known_error": "Our tests don't cover a spectrum that fails its checks."}}, "run_times": {"this_property": ["r²SCAN single point, 2 runs (6 atoms): 6 s (48 k-points) and 7 s (192 k-points) on 4 vCPUs (Intel Xeon).", "r²SCAN single point with band energies, 2 runs (6 atoms, 135 k-points): 9 s (bands at 28 k-points) and 17 s (bands at 110 k-points) on 4 vCPUs (Intel Xeon).", "HSE06 single point with band energies (6 atoms, 72 k-points, bands at 4 k-points): 10 s on 16 vCPUs (Intel Xeon).", "r²SCAN+SOC single point with band energies (6 atoms, 72 k-points, with a search for the band edges over many further k-points): 11 s on 16 vCPUs (Intel Xeon).", "r²SCAN+SOC ground state and band symmetries (6 atoms, 6×6×6 k-mesh): 16 s on 16 vCPUs (AMD EPYC).", "r²SCAN+SOC single point with independent-particle optics (6 atoms, 243 k-points, 6,561-point k-mesh for the optics, 148 bands): 7.0 min on 16 vCPUs (Intel Xeon).", "r²SCAN single point with independent-particle optics (6 atoms, 243 k-points, 6,561-point k-mesh for the optics, 74 bands): 51 s on 16 vCPUs (Intel Xeon).", "r²SCAN single point with independent-particle optics (6 atoms, 200 k-points, 100-point k-mesh for the optics, 74 bands, k·p interpolation between the k-points): 35 s on 4 vCPUs (Intel Xeon).", "Together these used 2.3 vCPU-hours."]}}